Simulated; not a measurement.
{"formula": "Cs2CuNbSe4", "space_group": "Fddd", "property": "effective masses", "method": {"name": "r²SCAN+rVV10 without spin–orbit coupling or phonons, as the bare bands' conductivity masses, averaged over each edge's carriers at 300 K", "program": "The DFT code and BoltzTraP2 26.3.1", "known_error": "In our tests against HSE06 with spin–orbit coupling, r²SCAN's mean masses were 8% off for the electrons of 12 semiconductors and 13% off for the holes of nine, which were mostly too light."}, "notes": ["A carrier's mass is the harmonic mean over directions.", "The distance to the next band is the least at one k-point, among the states within 0.1 eV of the edge.", "Coordinates of k are in the reciprocal axes of the conventional cell.", "The remaining notes are on the crystal's structure and ground state.", "r²SCAN+rVV10 puts Cu's and Ag's filled d levels too high, so such a compound's gap is typically 0.6 to 1.1 eV too narrow, and can close."], "structure": {"origin_choice": 2, "cell": {"a": 5.773, "b": 14.454, "c": 25.259}, "sites": [["Cs", "16g", 0.125, 0.125, 0.4461], ["Cu", "8a", 0.125, 0.125, 0.125], ["Nb", "8b", 0.125, 0.125, 0.625], ["Se", "32h", 0.1219, 0.2796, 0.9295]], "relaxed_in": "r²SCAN+rVV10", "starting_structure": "a measured one from the Crystallography Open Database"}, "values": {"electron_mass_mₑ": 2.3, "electron_masses_by_direction_mₑ": {"along a": 1.2, "along b": 3.6, "along c": 5.5}, "electron_density_of_states_mass_mₑ": 3.0, "effective_density_of_conduction_states_at_300_K_per_cm3": 1.3e+20, "conduction_bottom_at": "Γ", "distance_to_the_next_conduction_band_eV": 0.0, "hole_mass_mₑ": 2.4, "hole_masses_by_direction_mₑ": {"along a": 0.94, "along b": 6.2, "along c": 22}, "hole_density_of_states_mass_mₑ": 6.6, "effective_density_of_valence_states_at_300_K_per_cm3": 4.2e+20, "valence_top_at": "near k = (0.57, 0.08, 0.08)", "distance_to_the_next_valence_band_eV": 0.0}, "ground_state": {"method": "r²SCAN+rVV10", "program": "dft", "energy_above_hull_meV_per_atom": 0, "magnetic_order": "none"}, "run_times": {"this_property": ["r²SCAN+rVV10 single point with band energies, 5 runs (16 atoms, 20 k-points): from 20 s (bands at 37 k-points) to 65 s (bands at 320 k-points) on 16 vCPUs (AMD EPYC), summing to 3.4 min.", "r²SCAN+rVV10 single point with band energies (16 atoms, 20 k-points, bands at 1 k-point): 18 s on 4 vCPUs (AMD EPYC).", "BoltzTraP2, band interpolation and Boltzmann transport (16 atoms, 11 bands, 318 irreducible k-points): 6 s on 4 vCPUs (Intel Xeon).", "Together these used 56 vCPU-minutes."]}}